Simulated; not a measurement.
{"formula": "ZnSnN2", "space_group": "I-42d", "property": "point defect", "of": {"defect": "Sb on Sn's site"}, "method": {"name": "r²SCAN supercell at one k-point, searched from several starting structures in PBEsol, relaxed in VASP, given its energies by single points in our DFT code, corrected for its size, and set against HSE06's band edges", "program": "VASP 6.6.1 for the supercells' structures, with our DFT code for their energies, our DFT code for the band edges and the permittivity, and pydefect 0.10.1 for the correction", "known_error": "Twenty donors' levels were 0.15 eV from measured ones on average, but the seven deeper than 0.1 eV were 0.4 off and the worst 1.4; formation energies were 0.5 eV off for Schottky and Frenkel pairs, nearly all in halides, and a like calculation of neutral oxygen vacancies was 0.8 eV off. All those tests but the oxygen vacancies' had VASP's energies for the supercells, and not our DFT code's. The cells weren't relaxed again in our DFT code, which would usually change the energies only slightly."}, "notes": ["Charges from +1 to −1 were calculated, in a supercell of 64 atoms whose images lie 9.5 Å apart. There, at one mean-value k-point, away from Γ, VASP relaxed nine defect structures with PBEsol, and then, with r²SCAN, the best at each charge that the defect held. A relaxation stops, often at its first step in the second functional, once it is predicted to gain under 4 meV more in the first or 8 meV in the second, and that gain is counted. One that runs out of steps may have up to 50 meV left. The size correction (after Kumagai and Oba) uses a static permittivity of 12.5 to 12.8 by axis, from our DFT code's perturbation theory with r²SCAN. That functional gives this crystal a direct gap of only 0.39 eV, so the permittivity is a rough one, from a coarse k-mesh that avoids the points of high symmetry.", "Only the nearest neighbours are listed, so longer bonds may be left out."], "caution": "Some of these results are doubtful; see the notes after them.", "values": {"host_band_gap_eV": 1.17, "stable_charges": [1, 0], "further_charges_may_be_stable": true, "transition_levels": [{"charges": "+1/0", "above_valence_band_eV": 1.17, "below_conduction_band_eV": 0.01, "kind": "shallow donor"}], "formation_energy_with_fermi_level_at_valence_band_top_eV": {"+1": -0.5, "0": 0.67}, "formation_energy_with_fermi_level_in_mid_gap_eV": 0.08, "growth_for_these_energies": {"chemical_potentials_from_elements_at_0_K_eV": {"Sb": -0.22, "Sn": 0.0}, "in_equilibrium_with": ["elemental Sn", "elemental Zn", "solid ZnSnSb₂ from the Materials Project"]}}, "structure": {"cell": {"a": 4.745, "c": 9.575}, "sites": [["Zn", "4a", 0, 0, 0], ["Sn", "4b", 0, 0, 0.5], ["N", "8d", 0.2468, 0.25, 0.125]], "relaxed_in": "r²SCAN", "starting_structure": "a calculated one from the Open Quantum Materials Database"}, "ground_state": {"method": "r²SCAN", "program": "our DFT code", "energy_above_hull_meV_per_atom": 8, "magnetic_order": "none"}, "notes_on_the_results": {"notes": ["Aligned by the mean electrostatic potential, HSE06's valence-band top lies 0.58 eV below r²SCAN's, and its conduction-band bottom 0.19 eV above r²SCAN's, whose gap is 0.41 eV with the supercell's settings. These values leave out spin–orbit coupling, which hardly changes the ground state's gap. Unless it is said below, a deep level stays put while those edges move, so its depth changes by that edge's shift.", "The formation energies and levels are from single points in our DFT code with r²SCAN, at the same k-point, on the structures that VASP relaxed: the perfect cell's and the defect's at a charge of +1. The elements' energies are our DFT code's too, as the chemical potentials are. The structures, the spins, the orbitals that decide which states count and the band masses are VASP's. So are r²SCAN's own gap and band edges above.", "The level (+1/0) is shallow: no deeper state of its electron was found by a search that began in PBEsol, and a hydrogen-like model with a calculated band mass of 0.087 free-electron masses binds it by under 0.01 eV.", "At a charge of +1, it has 4 N at 2.02 Å, where Sn had 4 N at 2.07 Å.", "By these energies the crystal can't form from N₂ at 1000 K and 1 bar (−1.03 eV for N), so the growth that needs the least of that gas is taken, whether or not it is the best.", "At a charge of −1 the extra electrons spread widely from each of the search's usual starting structures that settled in PBEsol, whose conduction band lies too low. So three distorted starting structures were relaxed again at a k-point where that band lies 0.93 eV higher. None gave a settled structure with those electrons localised in the gap. A DX centre isn't ruled out.", "With the Fermi level less than 0.50 eV above the valence-band top its energy is below zero, so it would form until it had pushed the Fermi level back.", "The remaining notes are on the crystal's structure and ground state.", "The crystal lies 8 meV per atom above another structure of this formula, one from the Materials Project in space group Pna2_1.", "In r²SCAN, a gap as narrow as this crystal's is often half the real one, or less."]}, "run_times": {"this_property": ["Our DFT code, r²SCAN single point, 3 runs: from 5 s (8 atoms, 75 k-points) to 2.3 min (64 atoms, 1 k-point) on 4 vCPUs, summing to 3.1 min.", "Our DFT code, HSE06 single point (8 atoms, 147 k-points): 7.5 min on 16 vCPUs (AMD EPYC).", "Our DFT code, r²SCAN single point with band energies (8 atoms, 6×6×6 k-mesh, bands at 4 k-points): 9 s on 4 vCPUs (AMD EPYC).", "Our DFT code, r²SCAN DFPT permittivity and Born charges with their ground state (8 atoms, 75 k-points): 3.1 min on 4 vCPUs (AMD EPYC).", "Our DFT code, r²SCAN DFPT Γ-point phonons with their ground state (8 atoms, 75 k-points): 10 min on 4 vCPUs (AMD EPYC).", "pydefect, finite-size charge corrections, 8 runs: 2 to 3 s each on 4 vCPUs, summing to 17 s.", "Its runs, timed or not, include those on the perfect crystal, and any on an element, but not those behind its hull of competing phases."]}}